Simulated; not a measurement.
{"material": "amorphous Zr₀.₈Sr₀.₂O₁.₁N₀.₄₇ on GaN", "family": "amorphous insulators on GaN and silicon carbide", "design": {"channel": "GaN", "host": "Zr", "guest": "Sr", "share": 0.2, "nitrogen": 0.3}, "what": "one cell of amorphous Zr₀.₈Sr₀.₂O₁.₁N₀.₄₇", "formula": "Sr8Zr32N18O45", "method": "Quenched from the melt with the learned potential PET-MAD, which also gave the vibrations, and relaxed with its cell in r²SCAN (our DFT code). The gap with vibrations is from one snapshot, so its difference from the gap at rest is noisy. A gap is at Γ. It passes over one filled level for every 20 anions, and up to as many empty ones that are spread over fewer than ten atoms. The optical permittivity is from r²SCAN in VASP.", "check_against_measurements": {"summary": "Barriers for holes were compared with 18 photoemission values from three groups, mostly of simple oxides on GaN. A change of insulator within one group's values was 0.63 eV off, against 1.03 eV for predicting no change, but among the metal oxides alone it was hardly better than predicting no change. Barriers for electrons failed the same check (1.6 eV off, no better than no change), and oxynitrides, the interface's own dipole and the other properties are unchecked.", "properties": {"barrier for holes": {"bar": "missed, with an error in a change of 0.63 eV, where 0.5 was allowed and predicting no change gives 1.03", "least_change_taken_as_resolved": "0.65 eV"}}, "failed": {"barrier for electrons": "an error in a change of 1.63 eV, against a bar of 0.50 and 1.60 for predicting no change"}}, "known_limit": "Against 12 measured cases on GaN and SiC, ten of this method's conduction edges were within about 0.8 eV, as often high as low. MgO's was about 3 eV too low, and that of an oxide of Al and Ti 1.5 eV too high. So a change in the barrier for electrons between insulators was no better than predicting none.", "caveats": ["By our own rule, a cell is partly crystallised if its cations' strongest Bragg peak is over half a perfect crystal's. Glassy ones have 0.15 to 0.4 of it, and some lie between.", "The hybrid's gaps of these glasses can miss those of real films by about 2 eV either way. Silica's is 9.9 eV against a measured 8.9 (Afanas'ev and Stesmans, 2000), and MgO's barriers on GaN are 2.3 eV for holes and 0.1 for electrons, against a measured 1.2 and 2.8 (Supardan and colleagues, 2019)."], "quench_ps": 13.8, "partly_crystallised": false, "density_g_cm3": 5.113, "optical_permittivity_zz": 5.036, "gap_ev": {"r2scan": 3.241, "hse06": 4.048, "dielectric_dependent_pbe0": 4.392, "dielectric_dependent_pbe0_with_vibrations": 3.999}, "cations": {"Sr": {"anions_around": 7.25, "median_bond_angstrom": 2.616}, "Zr": {"anions_around": 5.781, "median_bond_angstrom": 2.132}}, "largest_force_left_ev_angstrom": 0.044, "structure_from_learned_potential": {"lattice_angstrom": [[11.42, 0.0, 0.0], [0.0, 11.42, 0.0], [0.0, 0.0, 11.42]], "sites_fractional": [["N", 0.08, 0.9319, 0.3977], ["N", 0.3172, 0.7052, 0.7521], ["O", 0.431, 0.07, 0.6755], ["Zr", 0.2102, 0.1878, 0.1374], ["N", 0.0819, 0.2537, 0.7794], ["O", 0.3883, 0.8966, 0.8971], ["Sr", 0.4332, 0.2553, 0.8384], ["O", 0.3132, 0.4384, 0.7918], ["O", 0.9884, 0.5389, 0.0681], ["Zr", 0.9182, 0.5623, 0.8817], ["O", 0.5738, 0.6223, 0.3431], ["N", 0.0691, 0.0656, 0.0038], ["Zr", 0.8793, 0.1722, 0.2368], ["Sr", 0.2514, 0.4549, 0.4222], ["O", 0.0599, 0.3152, 0.5471], ["Zr", 0.0669, 0.4349, 0.1937], ["O", 0.6188, 0.1367, 0.8034], ["Sr", 0.452, 0.7494, 0.4683], ["O", 0.9968, 0.7183, 0.8452], ["Sr", 0.9281, 0.9217, 0.8403], ["Zr", 0.3722, 0.1649, 0.5391], ["Zr", 0.1327, 0.6709, 0.7302], ["Zr", 0.2118, 0.4603, 0.9435], ["N", 0.5751, 0.4223, 0.7583], ["N", 0.2548, 0.616, 0.0056], ["Zr", 0.446, 0.5495, 0.7157], ["O", 0.4099, 0.7465, 0.1253], ["N", 0.78, 0.5968, 0.7591], ["Zr", 0.5314, 0.4596, 0.4314], ["O", 0.6946, 0.0564, 0.0269], ["Zr", 0.7569, 0.6294, 0.384], ["O", 0.7038, 0.2326, 0.2895], ["Zr", 0.6166, 0.0199, 0.6745], ["O", 0.8984, 0.8621, 0.0598], ["Zr", 0.2175, 0.9839, 0.9327], ["N", 0.5832, 0.5206, 0.0949], ["N", 0.7465, 0.7437, 0.229], ["Zr", 0.9527, 0.2043, 0.6661], ["Sr", 0.0656, 0.7019, 0.4167], ["O", 0.3082, 0.3164, 0.596], ["Sr", 0.848, 0.9529, 0.4553], ["Zr", 0.726, 0.1994, 0.9315], ["Zr", 0.7343, 0.915, 0.131], ["Zr", 0.7458, 0.2572, 0.4697], ["O", 0.3127, 0.1231, 0.985], ["Zr", 0.3529, 0.8821, 0.7123], ["N", 0.1881, 0.945, 0.7609], ["O", 0.5227, 0.2675, 0.4575], ["Zr", 0.7156, 0.4627, 0.6587], ["Zr", 0.1596, 0.3897, 0.6816], ["Zr", 0.007, 0.2214, 0.9432], ["Zr", 0.2555, 0.9543, 0.3664], ["O", 0.2582, 0.0189, 0.2003], ["O", 0.5368, 0.8546, 0.6466], ["O", 0.0523, 0.7679, 0.2065], ["O", 0.8585, 0.2293, 0.0633], ["O", 0.7889, 0.6167, 0.0096], ["N", 0.2086, 0.1056, 0.4961], ["O", 0.2845, 0.7798, 0.3245], ["O", 0.8012, 0.3007, 0.639], ["N", 0.899, 0.1761, 0.4321], ["N", 0.7873, 0.7415, 0.5129], ["N", 0.5266, 0.6351, 0.8583], ["O", 0.4069, 0.5393, 0.527], ["O", 0.6012, 0.3122, 0.9959], ["O", 0.5946, 0.6068, 0.6041], ["Zr", 0.043, 0.9524, 0.163], ["N", 0.0816, 0.502, 0.8144], ["O", 0.747, 0.9096, 0.7226], ["Zr", 0.2283, 0.7124, 0.1622], ["Zr", 0.7013, 0.74, 0.6679], ["O", 0.1845, 0.856, 0.0514], ["O", 0.4598, 0.1933, 0.1877], ["O", 0.1878, 0.3051, 0.287], ["O", 0.1706, 0.5648, 0.2605], ["O", 0.1509, 0.5536, 0.5907], ["O", 0.8676, 0.9934, 0.238], ["O", 0.6729, 0.0903, 0.5224], ["O", 0.8718, 0.1538, 0.8314], ["O", 0.4222, 0.0464, 0.4059], ["O", 0.2924, 0.88, 0.5437], ["Zr", 0.4812, 0.3688, 0.1273], ["Zr", 0.8993, 0.6918, 0.1404], ["O", 0.6125, 0.9832, 0.2514], ["N", 0.7126, 0.4468, 0.4623], ["O", 0.6089, 0.8218, 0.0495], ["N", 0.0558, 0.1303, 0.2281], ["Zr", 0.391, 0.7177, 0.9344], ["O", 0.3518, 0.3636, 0.0218], ["Zr", 0.5802, 0.6836, 0.1617], ["Zr", 0.1165, 0.9501, 0.5864], ["Zr", 0.0839, 0.1968, 0.4043], ["Sr", 0.7867, 0.4222, 0.133], ["N", 0.1164, 0.3298, 0.0507], ["O", 0.4354, 0.4272, 0.2903], ["O", 0.9649, 0.0318, 0.635], ["O", 0.9081, 0.587, 0.2945], ["Sr", 0.4654, 0.9885, 0.0788], ["O", 0.9385, 0.3471, 0.2642], ["O", 0.8086, 0.4007, 0.9041], ["Zr", 0.5511, 0.131, 0.319], ["Zr", 0.6461, 0.5116, 0.9159], ["O", 0.0593, 0.7832, 0.6132]]}, "structure_after_r2scan": {"lattice_angstrom": [[11.671, -0.078, 0.304], [-0.078, 11.288, 0.262], [0.304, 0.262, 11.336]], "sites_fractional": [["N", 0.086, 0.9573, 0.3856], ["N", 0.3189, 0.6974, 0.7559], ["O", 0.4345, 0.0691, 0.6811], ["Zr", 0.2151, 0.2009, 0.1244], ["N", 0.0751, 0.2602, 0.7781], ["O", 0.3853, 0.8917, 0.8969], ["Sr", 0.4379, 0.2496, 0.832], ["O", 0.3143, 0.4291, 0.7928], ["O", 0.9807, 0.5392, 0.0655], ["Zr", 0.9153, 0.563, 0.8788], ["O", 0.5678, 0.6219, 0.34], ["N", 0.0653, 0.0567, 0.9948], ["Zr", 0.8831, 0.172, 0.236], ["Sr", 0.2507, 0.4499, 0.4162], ["O", 0.075, 0.3115, 0.542], ["Zr", 0.0624, 0.4376, 0.1915], ["O", 0.6229, 0.1328, 0.8045], ["Sr", 0.4517, 0.7514, 0.4644], ["O", 0.9922, 0.7208, 0.84], ["Sr", 0.9205, 0.9257, 0.8411], ["Zr", 0.3739, 0.162, 0.5411], ["Zr", 0.1357, 0.6758, 0.7252], ["Zr", 0.2093, 0.4625, 0.9408], ["N", 0.5756, 0.4196, 0.7497], ["N", 0.2463, 0.6126, 0.0196], ["Zr", 0.4493, 0.5484, 0.7166], ["O", 0.4096, 0.7326, 0.1245], ["N", 0.7749, 0.5956, 0.7581], ["Zr", 0.5253, 0.4528, 0.431], ["O", 0.6911, 0.0628, 0.0329], ["Zr", 0.7481, 0.6311, 0.3813], ["O", 0.7142, 0.2319, 0.2945], ["Zr", 0.6162, 0.0205, 0.6755], ["O", 0.8979, 0.8671, 0.0618], ["Zr", 0.2172, 0.9841, 0.9335], ["N", 0.5873, 0.5133, 0.0961], ["N", 0.7416, 0.7388, 0.2211], ["Zr", 0.9568, 0.2118, 0.6615], ["Sr", 0.0433, 0.6944, 0.424], ["O", 0.3092, 0.311, 0.5997], ["Sr", 0.8615, 0.9544, 0.475], ["Zr", 0.7243, 0.2065, 0.9281], ["Zr", 0.7325, 0.916, 0.1376], ["Zr", 0.756, 0.2588, 0.4685], ["O", 0.3126, 0.1228, 0.976], ["Zr", 0.358, 0.878, 0.7127], ["N", 0.1919, 0.9366, 0.7627], ["O", 0.5167, 0.2627, 0.4562], ["Zr", 0.7156, 0.4659, 0.6502], ["Zr", 0.1653, 0.3905, 0.6794], ["Zr", 0.0022, 0.2186, 0.9459], ["Zr", 0.2635, 0.9591, 0.3646], ["O", 0.2807, 0.0556, 0.2122], ["O", 0.5387, 0.8552, 0.6495], ["O", 0.0432, 0.7659, 0.2108], ["O", 0.853, 0.2293, 0.0635], ["O", 0.7903, 0.617, 0.0054], ["N", 0.2161, 0.1033, 0.4958], ["O", 0.2847, 0.7835, 0.3248], ["O", 0.8078, 0.3082, 0.6343], ["N", 0.9062, 0.1767, 0.4357], ["N", 0.7963, 0.7369, 0.5076], ["N", 0.5189, 0.6246, 0.8644], ["O", 0.4075, 0.5344, 0.5299], ["O", 0.5878, 0.3167, 0.9798], ["O", 0.5938, 0.6165, 0.6018], ["Zr", 0.0349, 0.9522, 0.1667], ["N", 0.0871, 0.5096, 0.815], ["O", 0.7517, 0.913, 0.7053], ["Zr", 0.2244, 0.7131, 0.1732], ["Zr", 0.7039, 0.741, 0.6634], ["O", 0.1953, 0.8726, 0.0779], ["O", 0.493, 0.1933, 0.1886], ["O", 0.1821, 0.3073, 0.2778], ["O", 0.1543, 0.5656, 0.2721], ["O", 0.1508, 0.5592, 0.5865], ["O", 0.8633, 0.9913, 0.2458], ["O", 0.6733, 0.0932, 0.5172], ["O", 0.8709, 0.1551, 0.833], ["O", 0.4281, 0.0406, 0.4125], ["O", 0.2946, 0.876, 0.5478], ["Zr", 0.4761, 0.3648, 0.1287], ["Zr", 0.8975, 0.6921, 0.1353], ["O", 0.6098, 0.9694, 0.2614], ["N", 0.7046, 0.4467, 0.4577], ["O", 0.6115, 0.8297, 0.0505], ["N", 0.0529, 0.1336, 0.2149], ["Zr", 0.387, 0.7103, 0.9391], ["O", 0.3335, 0.3503, 0.0459], ["Zr", 0.5788, 0.6793, 0.1558], ["Zr", 0.1279, 0.9543, 0.5962], ["Zr", 0.0883, 0.1777, 0.395], ["Sr", 0.783, 0.4218, 0.1411], ["N", 0.1062, 0.334, 0.0417], ["O", 0.4316, 0.4236, 0.2919], ["O", 0.9786, 0.0379, 0.6405], ["O", 0.8953, 0.5847, 0.2934], ["Sr", 0.4692, 0.994, 0.0764], ["O", 0.9327, 0.3502, 0.2624], ["O", 0.8014, 0.3975, 0.9052], ["Zr", 0.5647, 0.1227, 0.3273], ["Zr", 0.6451, 0.5048, 0.9133], ["O", 0.0579, 0.7893, 0.6073]]}, "run_times": ["r²SCAN and HSE06 on the channel's crystal in our DFT code (4 atoms): 11 s on 16 vCPUs (Intel Xeon).", "melt, quench and vibrations of the glass with PET-MAD, 6 runs (103 atoms): 881 to 2,133 s each on 4 vCPUs (AMD EPYC, Intel Xeon).", "r²SCAN relaxation of the glass in our DFT code, 6 runs (103 atoms): 178 to 1,825 s each on 16 vCPUs (AMD EPYC).", "levels of the glass in our DFT code, once with HSE06 and twice with dielectric-dependent PBE0, 6 runs (103 atoms): 225 to 472 s each on 16 vCPUs (AMD EPYC, Intel Xeon).", "melt and quench of the insulator on the channel with PET-MAD, 10 runs (284 atoms): 1,249 to 4,501 s each on 16 vCPUs (AMD EPYC).", "r²SCAN relaxation of the stack in our DFT code, 10 runs (374 atoms): 366 to 1,311 s each on 16 vCPUs (AMD EPYC, Intel Xeon)."]}